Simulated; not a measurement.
{"formula": "ZnInON", "space_group": "Pmc2_1", "property": "refractive index and optical absorption", "method": {"name": "r²SCAN by independent particles, moved to HSE06's gap, without excitons, local fields, phonons or spin–orbit coupling", "program": "dft", "known_error": "In our tests on 54 crystals with direct gaps over 1.2 eV, it missed the refractive index measured below the gap by 3% on average, while Abbe numbers were about a quarter too high, and absorption near the edge was often only half the measured."}, "notes": ["The onsets share the error of HSE06's gap. In our tests on 150 semiconductors to which it gave 1 to 4 eV, HSE06 missed the measured gap by 0.3 eV on average, and was up to about 1 eV too narrow in ionic ones.", "The remaining notes are on the crystal's structure and ground state.", "The gap of an oxide of Zn, Cd, In or tetravalent Sn in r²SCAN is often half the real one."], "caution": "Some of these results are doubtful; see the notes after them.", "structure": {"cell": {"a": 3.453, "b": 5.809, "c": 5.452}, "sites": [["Zn", "2a", 0, 0.1772, 0], ["In", "2b", 0.5, 0.332, 0.4863], ["O", "2a", 0, 0.1568, 0.619], ["N", "2b", 0.5, 0.3168, 0.0973]], "relaxed_in": "r²SCAN", "starting_structure": "a calculated one from the Open Quantum Materials Database"}, "values": {"refractive_index_at_long_wavelengths": 2.43, "electronic_permittivity": 5.93, "refractive_index_at_589_nm": 2.4, "refractive_index_at_589_nm_by_polarisation": {"along a": 2.28, "along b": 2.38, "along c": 2.54}, "birefringence_at_long_wavelengths": 0.021, "birefringence_at_589_nm": 0.259, "abbe_number": null, "onset_of_direct_absorption_at_1_per_μm_eV": 1.14, "onset_above_band_gap_eV": 0.04, "onset_of_direct_absorption_at_10_per_μm_eV": 2.09, "direct_absorption_at_589_nm_per_μm": 10, "efficiency_of_an_ideal_solar_cell_0.5_μm_thick_by_direct_absorption_percent": 31.4}, "ground_state": {"method": "r²SCAN", "program": "dft", "energy_above_hull_meV_per_atom": 51, "magnetic_order": "none"}, "notes_on_the_results": {"notes": ["Every transition is moved up by 0.89 eV, which makes the least direct gap 1.11 eV, as in HSE06. That is also its band gap, to within 0.02 eV.", "The transition across r²SCAN's least direct gap, at Γ, is allowed: its Kane energy 2|p|²/m is 1.60 eV, as a mean over polarisations (4.8 along a, 0.00 along b and 0.00 along c). Another strong transition lies only 0.11 eV higher, and isn't counted.", "Some polarisation reaches 1 per μm at 1.11 eV, and at 1.40 eV all of them do, a spread of 0.29 eV. By axis, it is first reached at 1.11 eV along a, 1.22 eV along b and 1.40 eV along c.", "Up to 8 eV, the mean ε₂, smoothed, has a peak of 4.7 at 7.1 eV.", "Light of 589 nm lies above the direct gap, so the index there is the real part of a complex one, which we haven't tested and which can change fast with the wavelength. The mean index doesn't rise from 656 nm to 486, where it is 2.46 and 2.32, so it has no Abbe number.", "Sunlight (AM1.5G) offers 44.3 mA/cm² above the band gap of 1.10 eV, of which a film 500 nm thick on a mirror, with no reflection at its front, absorbs 42.4. With only the radiative loss of a perfect absorber with that gap, a film's efficiency would be 31.4%. That is as uncertain as the absorption near the edge.", "The shift exceeds the gap that it corrects, so the strength of the absorption near the edge is uncertain."]}, "run_times": {"this_property": ["HSE06 single point with band energies (8 atoms, 160 k-points, bands at 3 k-points): 20 s on 16 vCPUs (AMD EPYC).", "r²SCAN single point with independent-particle optics, 2 runs (8 atoms, 300 k-points): 19 s (1 k-point for the optics, 10 empty bands) and 10 min (25 empty bands) on 4 vCPUs (AMD EPYC).", "Together these used 48 vCPU-minutes."]}}